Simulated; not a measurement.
{"formula": "Li5S2Cl", "space_group": "P2_1/c", "property": "band gap", "method": {"name": "HSE06, without phonons or spin–orbit coupling, but for the values that name the coupling", "program": "dft", "known_error": "In our tests on crystals other than halides to which it gave 4 to 6 eV, HSE06 missed 14 measured band gaps by 0.4 eV on average, nearly always too narrow, and 28 edges of absorption by as much, either way."}, "notes": ["Coordinates of k are in the reciprocal axes of the conventional cell."], "values": {"band_gap_eV": 4.76, "gap_type": "indirect", "valence_top_at": "Γ", "conduction_bottom_at": "zone-boundary point k = (0.5, 0, 0)", "least_direct_gap_eV": 4.89, "least_direct_gap_at": "zone-boundary point k = (0.5, 0, 0)", "band_gap_with_spin_orbit_eV": 4.75}, "structure": {"cell": {"a": 9.977, "b": 7.819, "c": 6.978, "beta": 105.88}, "sites": [["Li", "4e", 0.0171, 0.1312, 0.1933], ["Li", "4e", 0.2315, 0.1316, 0.652], ["Li", "4e", 0.2427, 0.6148, 0.6481], ["Li", "4e", 0.4063, 0.125, 0.0419], ["Li", "4e", 0.4252, 0.6277, 0.0556], ["S", "4e", 0.1519, 0.1249, 0.9441], ["S", "4e", 0.499, 0.1237, 0.7479], ["Cl", "4e", 0.1764, 0.6295, 0.9546]], "relaxed_in": "r²SCAN", "starting_structure": "a calculated one from the Alexandria database"}, "ground_state": {"method": "r²SCAN", "program": "dft", "energy_above_hull_meV_per_atom": 43, "band_gap_eV": 4.26, "magnetic_order": "none"}, "notes_on_the_results": {"notes": ["The gap with spin–orbit coupling is HSE06's, less the 0.01 eV that the coupling takes from the gap in r²SCAN on this structure."]}, "run_times": {"this_property": ["HSE06 single point with band energies (32 atoms, 12 k-points, bands at 6 k-points): 14 s on 16 vCPUs (AMD EPYC).", "r²SCAN+SOC single point with band energies (32 atoms, 24 k-points, with a search for the band edges over many further k-points): 20 s on 16 vCPUs (Intel Xeon).", "Together these used 9.1 vCPU-minutes.", "Of these, the runs added for a study of the band edges with spin–orbit coupling (methods run: r²SCAN+SOC) used 5.3 vCPU-minutes.", "A calculation may also rest on runs that weren't added for it."]}}